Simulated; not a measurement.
{"formula": "YFe2B6", "space_group": "Immm", "property": "electric field gradients and quadrupole couplings", "method": {"name": "r²SCAN", "program": "dft", "known_error": "In our tests on 74 crystals, none a known magnet or with a U, 83 quadrupole couplings lay typically 10% from the measured ones, but small ones can be far off, and in four salts with nearly degenerate d orbitals Fe's Mössbauer splittings were mostly 1.6 to 3 times too large."}, "notes": ["The gradients are for atoms at rest. Vzz is the tensor's principal value of largest size. A coupling is the size of eQVzz/h, for the isotope's tabulated quadrupole moment Q (Stone, IAEA, INDC(NDS)-0833, 2021). A site's number counts its element's sites in the structure's order.", "The remaining notes are on the crystal's structure and ground state.", "r²SCAN puts the magnetic metals Cr, Fe and Co too low in energy beside many of their compounds, so one that has been made can seem unstable, most of all where that element is among its competing phases.", "r²SCAN can give a metal moments that are too large, or that the real one lacks, and can choose the wrong order."], "caution": "Some of these results are doubtful; see the notes after them.", "values": {"sites": {"Y": {"Vzz_1e21_V_per_m2": 0.38, "asymmetry": 0.41}, "Fe": {"Vzz_1e21_V_per_m2": -4.69, "asymmetry": 0.82}, "B1": {"Vzz_1e21_V_per_m2": 0.89, "asymmetry": 0.48, "Vzz_axis": "along a", "isotope": "11B", "quadrupole_coupling_size_MHz": 0.875, "highest_NQR_line_MHz": 0.454}, "B2": {"Vzz_1e21_V_per_m2": 0.86, "asymmetry": 0.75, "isotope": "11B", "quadrupole_coupling_size_MHz": 0.844, "highest_NQR_line_MHz": 0.46}}}, "structure": {"cell": {"a": 3.089, "b": 6.306, "c": 8.222}, "sites": [["Y", "2a", 0, 0, 0], ["Fe", "4j", 0.5, 0, 0.3429], ["B", "4h", 0, 0.1441, 0.5], ["B", "8l", 0, 0.2383, 0.3051]], "relaxed_in": "r²SCAN", "starting_structure": "a calculated one from the Alexandria database"}, "ground_state": {"method": "r²SCAN", "program": "dft", "energy_above_hull_meV_per_atom": 34, "magnetic_order": "antiferromagnetic"}, "notes_on_the_results": {"notes": ["By Löwdin's projections, B1's p orbital along the axis of Vzz holds 0.86 electrons, and the two across it 0.90 each on average; B2's p orbital along the axis of Vzz holds 0.83 electrons, and the two across it 0.89 each on average. These counts move charge from anions to cations, so they compare only between sites with like neighbours, and to about 0.03 electron. In our tests an imbalance of under 0.2 electron followed the gradient poorly.", "At Y and Fe, a coarser mesh of k-points may change the gradient by up to a quarter, or by 0.04 × 10²¹ V/m² where it is small.", "The gradients are those of the magnetic state, whose order, uneven filling of the orbitals or slight distortion can give a site a gradient or an asymmetry that the structure's symmetry forbids. Where it makes a site's atoms differ, the largest is given. Vzz runs from +0.83 to +0.86 at B2. An NQR line leaves out the hyperfine field of that order, which would split it.", "Where the asymmetry is near 1, Vzz's sign and axis say little.", "The remaining notes are on the crystal's structure and ground state.", "In its magnetic order, a distortion shifts atoms by up to 0.01 Å, which is averaged out in the structure that is given."]}, "run_times": {"this_property": ["r²SCAN single point with electric field gradients, 2 runs (18 atoms, spin-polarised): 42 s (576 k-points) and 66 s (1,152 k-points) on 16 vCPUs (AMD EPYC).", "r²SCAN single point (18 atoms, 576 k-points, spin-polarised): 48 s on 16 vCPUs (AMD EPYC).", "Together these used 42 vCPU-minutes."]}}